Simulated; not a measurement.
{"material": "amorphous SiO₂/largely crystalline HfO₂ with an oxide layer of 50% Mg and 50% Ti", "family": "dipole layers between amorphous silica and largely crystalline hafnia", "design": {"dopant": "Mg", "codopant": "Ti", "share": 50}, "added_cations_1e14_per_cm2": {"Mg": 3.63, "Ti": 3.63}, "method": "Learned potentials made this structure. NEP89 quenched the two films, and PET-MAD relaxed them, and then, with every mass set to 25 u, melted the middle of the stack at 5000 K, held it at 3200 K for 4.5 ps, cooled it to 1400 K in 9 ps and then to 100 K, and relaxed it. r²SCAN at 500 eV (PAW, Γ point, dipole correction) then relaxed it for up to 12 steps, towards 0.12 eV/Å. Atoms tagged 0 stayed where the potentials put them, and those tagged 2 moved as one body. The undoped stacks' and crystalline oxides' values were calculated beforehand in the DFT code, with the same PAW files. A threshold shift is the vacuum step of a blank, which is the same stack with a layer of HfO₂, less this stack's.", "check_against_measurements": "This method missed its check: for six elements, differences between mean shifts were 0.32 V off, where 0.25 was allowed and predicting no change gives 0.44. That supports a large change's direction, and not its size. The other quantities are unchecked. Measured with Ti alone, in other stacks: about +0.25 V for 1 nm of its oxide (Maeng et al., Applied Physics Letters 96, 082905, 2010).", "limits": "There is no silicon channel, gate metal or fixed charge, and the layer was put at the interface by hand. The potentials have no explicit long-range electrostatics. PET-MAD's energies favour large dipoles more than r²SCAN's do, so it probably exaggerates differences between layers. The slab's free faces can set its gap. The melt's height is fixed by an assumed volume for each oxide, which the added thickness mostly repeats.", "note": "This is one small glass. Its step scatters from glass to glass by 0.6 to 1.2 V, depending on the layer, so only the mean of many is a prediction. A state's shares are as the DFT code divides it among the atoms, and another division would give other shares.", "zero_of_the_shifts": "The blank only adds HfO₂ to HfO₂, which should shift nothing, yet its vacuum step lies 0.26 ± 0.05 V from that of the stack with no layer, for an unknown cause. So the zero of these shifts is unsure by about that much, and those from the blank were mostly more negative than the measured ones. This layer's mean shift is negative from the blank and positive from the stack with no layer, so the calculation doesn't show which way it moves a threshold.", "threshold_shift_of_all_cells_V": {"mean": -0.203, "standard_error": 0.084, "cells": 128, "mean_from_the_stack_with_no_layer": 0.062}, "r2SCAN": {"vacuum_step_hafnia_less_silica_eV": -1.158, "slab_gap_eV": 3.061, "highest_filled_state_shares": {"Si": 0.05, "O": 0.94, "Hf": 0.0, "Ti": 0.0, "Mg": 0.01}, "lowest_empty_state_shares": {"Si": 0.0, "O": 0.22, "Hf": 0.06, "Ti": 0.72, "Mg": 0.0}, "threshold_shift_V": -0.621, "largest_force_left_eV_per_angstrom": 0.07, "dopants": {"Mg": {"effective_coordination_number": 4.33, "oxygen_bond_angstrom": 2.025, "share_of_its_oxygens_on_Si": 0.59, "share_of_its_oxygens_on_Hf": 0.53}, "Ti": {"effective_coordination_number": 4.36, "oxygen_bond_angstrom": 1.864, "share_of_its_oxygens_on_Si": 0.25, "share_of_its_oxygens_on_Hf": 0.69}}, "Si_O_Si_bridges": 37, "oxygens_on_one_Si": 21, "O_O_bonds": 0}, "structure_from_the_learned_potentials": {"cell_angstrom": [10.5, 10.5, 28.0], "elements": "Si O O Si O O O O O O O O O O Si O O O O Si O Si O Si O O O Si O O Si O Si Si O O O O O Si O O Si Si Si Si Si O O O O O O Si Si O O O Si Si Si Si O O O O O O Si Si O O O O O Hf O O Hf Hf O O O Hf Hf O Hf O Hf O O Hf O O O O O O O O O O Hf Hf O Hf O Hf Hf Hf O O Hf O O O O O O O O Hf O O O O O O Hf O O Hf O Hf Hf O Hf O Hf Hf Hf O O O O O O Ti Ti Ti Ti Mg O O O O O Mg O O O O Mg Mg", "tags": "01100000110010110111111101010010011001101110101111100110110000110000011012222112121222122211122222122121112111112111221112112121122211112221212211111111111111111111", "positions_angstrom": [[5.218, 5.362, 7.774], [0.729, 4.756, 13.271], [0.126, 2.294, 12.573], [4.324, 3.213, 5.885], [1.137, 1.319, 5.701], [6.629, 0.207, 5.903], [0.399, 10.289, 7.855], [4.559, 6.758, 7.215], [2.367, 8.976, 11.884], [1.531, 10.043, 14.468], [2.836, 3.386, 5.243], [2.194, 7.564, 6.431], [1.107, 8.328, 9.58], [7.838, 1.337, 8.02], [2.425, 2.407, 9.056], [9.559, 5.825, 10.025], [4.456, 1.588, 6.014], [9.062, 8.937, 9.551], [5.909, 4.283, 11.329], [10.365, 3.468, 13.742], [5.125, 5.468, 9.338], [3.938, 10.232, 9.022], [4.368, 10.097, 10.574], [8.223, 5.464, 13.79], [0.028, 6.51, 5.282], [2.894, 0.863, 12.452], [10.154, 7.907, 7.436], [9.511, 7.245, 15.902], [5.563, 3.87, 5.009], [4.366, 4.037, 7.307], [0.075, 1.888, 10.955], [4.326, 9.26, 6.062], [7.028, 4.199, 5.711], [9.037, 5.037, 8.806], [5.952, 7.384, 15.342], [3.38, 8.829, 8.427], [7.637, 2.713, 5.919], [4.582, 9.41, 13.209], [9.052, 2.066, 10.384], [1.472, 2.885, 5.979], [3.358, 5.829, 14.484], [4.278, 6.223, 11.827], [5.566, 5.862, 10.869], [0.607, 7.782, 6.112], [1.28, 8.045, 11.136], [0.201, 0.11, 6.234], [3.66, 9.979, 12.041], [6.358, 2.135, 9.935], [0.431, 0.35, 11.018], [5.193, 2.139, 12.245], [5.962, 4.442, 16.945], [1.792, 2.91, 7.571], [9.182, 0.542, 5.922], [5.192, 2.885, 10.782], [7.834, 2.251, 9.337], [9.522, 5.233, 7.332], [8.033, 3.842, 8.933], [2.759, 0.842, 8.866], [10.381, 8.952, 8.668], [7.81, 1.194, 6.419], [5.103, 0.162, 6.455], [3.623, 8.076, 7.001], [1.612, 6.49, 11.481], [1.144, 2.73, 10.05], [5.194, 0.178, 8.063], [0.514, 9.245, 5.398], [6.644, 5.122, 7.006], [0.252, 3.848, 5.506], [9.777, 5.136, 5.745], [2.399, 9.846, 15.77], [3.807, 2.936, 9.862], [8.309, 4.967, 5.023], [3.648, 10.287, 19.198], [5.41, 8.412, 21.166], [5.411, 5.693, 20.982], [1.913, 6.948, 22.564], [1.912, 5.694, 20.982], [3.231, 8.446, 15.714], [7.211, 2.902, 17.452], [5.408, 1.692, 22.555], [7.238, 9.566, 19.353], [3.658, 0.399, 22.92], [5.274, 1.886, 17.574], [7.159, 9.53, 21.452], [0.16, 4.285, 21.47], [1.907, 3.167, 21.173], [3.713, 2.283, 16.286], [7.157, 2.84, 22.99], [8.907, 1.692, 22.558], [8.91, 3.171, 21.177], [0.115, 4.605, 19.257], [5.18, 5.578, 15.376], [7.11, 4.346, 19.293], [7.159, 8.094, 22.986], [1.903, 0.444, 20.969], [8.914, 5.699, 20.988], [8.907, 0.445, 20.969], [1.912, 8.414, 21.166], [8.511, 8.517, 15.681], [0.158, 2.839, 22.991], [5.408, 0.442, 20.968], [7.414, 1.566, 18.936], [3.66, 4.282, 21.462], [0.392, 3.352, 17.209], [1.891, 7.195, 18.257], [5.579, 0.297, 18.79], [3.662, 8.096, 22.985], [1.709, 0.469, 18.789], [5.161, 9.165, 15.107], [0.394, 10.175, 12.907], [6.94, 6.828, 18.642], [8.676, 10.236, 17.355], [5.411, 6.946, 22.565], [1.553, 10.011, 17.099], [10.357, 1.746, 18.514], [3.72, 4.554, 19.36], [7.157, 0.398, 22.925], [3.663, 5.651, 22.937], [10.431, 8.371, 12.029], [9.292, 0.152, 13.882], [10.496, 3.02, 15.281], [3.661, 9.531, 21.448], [6.682, 10.371, 14.744], [5.791, 9.458, 17.221], [7.161, 5.651, 22.942], [7.887, 1.891, 15.916], [8.911, 8.417, 21.174], [8.923, 4.063, 17.419], [8.8, 5.505, 18.839], [5.41, 3.166, 21.171], [0.168, 5.652, 22.945], [1.907, 1.692, 22.557], [3.073, 3.86, 12.337], [5.346, 5.467, 18.694], [7.501, 8.468, 17.623], [1.702, 4.787, 16.985], [0.162, 9.533, 21.45], [0.155, 0.398, 22.926], [8.913, 6.949, 22.57], [2.239, 6.731, 16.5], [7.16, 4.285, 21.467], [0.073, 9.863, 19.389], [3.658, 2.84, 22.986], [0.165, 8.095, 22.984], [2.447, 2.395, 14.74], [4.844, 3.175, 14.735], [0.548, 7.356, 15.537], [2.818, 5.575, 12.722], [9.066, 0.524, 18.966], [3.491, 2.41, 13.307], [8.289, 0.142, 15.386], [8.446, 7.686, 10.926], [6.695, 6.936, 10.786], [9.236, 7.029, 17.541], [3.76, 0.335, 15.775], [8.672, 6.397, 12.589], [6.646, 5.109, 13.981], [1.943, 5.446, 19.041], [4.261, 6.212, 17.124], [8.838, 5.936, 15.205], [8.752, 3.892, 13.476], [2.21, 2.177, 17.652], [10.339, 5.754, 11.88], [6.42, 3.229, 13.425]]}, "structure_after_r2SCAN": {"cell_angstrom": [10.5, 10.5, 28.0], "elements": "Si O O Si O O O O O O O O O O Si O O O O Si O Si O Si O O O Si O O Si O Si Si O O O O O Si O O Si Si Si Si Si O O O O O O Si Si O O O Si Si Si Si O O O O O O Si Si O O O O O Hf O O Hf Hf O O O Hf Hf O Hf O Hf O O Hf O O O O O O O O O O Hf Hf O Hf O Hf Hf Hf O O Hf O O O O O O O O Hf O O O O O O Hf O O Hf O Hf Hf O Hf O Hf Hf Hf O O O O O O Ti Ti Ti Ti Mg O O O O O Mg O O O O Mg Mg", "tags": "01100000110010110111111101010010011001101110101111100110110000110000011012222112121222122211122222122121112111112111221112112121122211112221212211111111111111111111", "positions_angstrom": [[5.218, 5.362, 7.774], [0.61, 4.655, 13.185], [0.098, 2.142, 12.512], [4.324, 3.213, 5.885], [1.137, 1.319, 5.701], [6.629, 0.207, 5.903], [0.399, 10.289, 7.855], [4.559, 6.758, 7.215], [2.266, 8.894, 11.796], [1.299, 9.959, 14.254], [2.836, 3.386, 5.243], [2.194, 7.564, 6.431], [1.11, 8.263, 9.504], [7.838, 1.337, 8.02], [2.464, 2.399, 9.042], [9.439, 5.909, 9.997], [4.456, 1.588, 6.014], [9.059, 8.954, 9.545], [5.897, 4.316, 11.224], [10.27, 3.338, 13.63], [5.027, 5.506, 9.313], [3.939, 10.227, 9.002], [4.362, 10.027, 10.542], [8.056, 5.245, 13.674], [0.028, 6.51, 5.282], [2.928, 0.781, 12.372], [10.154, 7.907, 7.436], [9.336, 7.069, 15.717], [5.563, 3.87, 5.009], [4.366, 4.037, 7.307], [0.099, 1.822, 10.883], [4.326, 9.26, 6.062], [7.028, 4.199, 5.711], [8.993, 5.052, 8.791], [5.855, 7.227, 15.353], [3.38, 8.829, 8.427], [7.637, 2.713, 5.919], [4.46, 9.179, 13.088], [9.09, 2.039, 10.33], [1.472, 2.885, 5.979], [3.213, 5.669, 14.377], [4.185, 6.163, 11.798], [5.486, 5.862, 10.835], [0.607, 7.782, 6.112], [1.244, 7.918, 11.04], [0.201, 0.11, 6.234], [3.583, 9.861, 11.954], [6.392, 2.09, 9.991], [0.428, 0.268, 10.901], [5.217, 2.164, 12.289], [5.723, 4.253, 16.807], [1.792, 2.91, 7.571], [9.182, 0.542, 5.922], [5.231, 2.886, 10.808], [7.836, 2.237, 9.34], [9.522, 5.233, 7.332], [8.032, 3.827, 8.928], [2.762, 0.829, 8.842], [10.381, 8.952, 8.668], [7.81, 1.194, 6.419], [5.103, 0.162, 6.455], [3.623, 8.076, 7.001], [1.54, 6.36, 11.361], [1.187, 2.686, 10.044], [5.194, 0.178, 8.063], [0.514, 9.245, 5.398], [6.644, 5.122, 7.006], [0.252, 3.848, 5.506], [9.777, 5.136, 5.745], [2.157, 9.688, 15.552], [3.858, 2.893, 9.843], [8.309, 4.967, 5.023], [3.369, 10.066, 18.959], [5.132, 8.172, 20.921], [5.133, 5.453, 20.737], [1.635, 6.708, 22.318], [1.634, 5.454, 20.737], [2.97, 8.276, 15.479], [6.938, 2.69, 17.248], [5.13, 1.452, 22.31], [6.998, 9.332, 19.076], [3.38, 0.159, 22.675], [5.01, 1.694, 17.394], [6.881, 9.29, 21.207], [-0.118, 4.045, 21.224], [1.629, 2.927, 20.928], [3.408, 2.125, 16.174], [6.878, 2.6, 22.744], [8.629, 1.452, 22.313], [8.631, 2.931, 20.932], [-0.147, 4.386, 19.001], [5.023, 5.385, 15.248], [6.84, 4.135, 19.079], [6.881, 7.854, 22.74], [1.625, 0.204, 20.723], [8.636, 5.459, 20.743], [8.628, 0.205, 20.724], [1.634, 8.174, 20.92], [8.358, 8.34, 15.446], [-0.121, 2.599, 22.746], [5.13, 0.202, 20.723], [7.14, 1.362, 18.722], [3.381, 4.042, 21.217], [0.138, 3.173, 17.092], [1.67, 6.992, 18.047], [5.311, 0.092, 18.573], [3.383, 7.856, 22.739], [1.424, 0.228, 18.564], [4.913, 8.945, 14.994], [0.148, 10.032, 12.726], [6.712, 6.615, 18.379], [8.299, 10.138, 17.036], [5.132, 6.706, 22.319], [1.271, 9.81, 16.858], [10.033, 1.503, 18.28], [3.454, 4.317, 19.115], [6.878, 0.158, 22.68], [3.385, 5.411, 22.692], [10.343, 8.159, 11.909], [8.996, 0.027, 13.608], [10.306, 2.828, 15.159], [3.382, 9.291, 21.203], [6.436, 10.158, 14.586], [5.482, 9.284, 17.027], [6.883, 5.411, 22.697], [7.448, 1.863, 15.481], [8.633, 8.177, 20.929], [8.636, 3.849, 17.213], [8.514, 5.315, 18.6], [5.132, 2.926, 20.925], [-0.11, 5.412, 22.7], [1.628, 1.452, 22.311], [2.984, 3.755, 12.191], [5.086, 5.276, 18.518], [7.192, 8.226, 17.274], [1.5, 4.57, 16.786], [-0.117, 9.293, 21.205], [-0.123, 0.158, 22.68], [8.635, 6.709, 22.325], [2.041, 6.522, 16.299], [6.881, 4.045, 21.222], [-0.227, 9.616, 19.131], [3.379, 2.6, 22.74], [-0.114, 7.855, 22.739], [2.261, 2.308, 14.569], [4.644, 3.02, 14.73], [0.369, 7.181, 15.328], [2.717, 5.45, 12.602], [8.768, 0.26, 18.728], [3.435, 2.343, 13.213], [8.029, 0.034, 15.14], [8.325, 7.649, 10.818], [6.545, 7.006, 10.76], [9.022, 6.868, 17.351], [3.503, 0.178, 15.607], [8.453, 6.27, 12.535], [6.512, 4.815, 13.956], [1.689, 5.24, 18.809], [4.054, 6.061, 16.956], [8.693, 5.717, 15.085], [8.661, 3.72, 13.327], [1.904, 1.972, 17.528], [10.212, 5.84, 11.916], [6.48, 2.765, 13.813]]}, "run_times": ["melt and quench of 2 cells with the learned potential PET-MAD, 64 runs (164 atoms): 3,174 to 5,339 s each on 4 vCPUs (AMD EPYC, Intel Xeon).", "r²SCAN relaxation, 128 runs (164 atoms): 105 to 850 s each on 16 vCPUs (AMD EPYC, Intel Xeon).", "HSE06 single point, 4 runs (164 atoms): 424 to 1,184 s each on 16 vCPUs (AMD EPYC, Intel Xeon)."]}